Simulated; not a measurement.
{"material": "amorphous SiO₂/largely crystalline HfO₂ with an oxide layer of Ga", "family": "dipole layers between amorphous silica and largely crystalline hafnia", "design": {"dopant": "Ga", "codopant": null, "share": 50}, "added_cations_1e14_per_cm2": {"Ga": 7.26}, "method": "Learned potentials made this structure. NEP89 quenched the two films, and PET-MAD relaxed them, and then, with every mass set to 25 u, melted the middle of the stack at 5000 K, held it at 3200 K for 4.5 ps, cooled it to 1400 K in 9 ps and then to 100 K, and relaxed it. r²SCAN at 500 eV (PAW, Γ point, dipole correction) then relaxed it for up to 12 steps, towards 0.12 eV/Å. Atoms tagged 0 stayed where the potentials put them, and those tagged 2 moved as one body. The undoped stacks' and crystalline oxides' values were calculated beforehand in the DFT code, with the same PAW files. A threshold shift is the vacuum step of a blank, which is the same stack with a layer of HfO₂, less this stack's.", "check_against_measurements": "This method missed its check: for six elements, differences between mean shifts were 0.32 V off, where 0.25 was allowed and predicting no change gives 0.44. That supports a large change's direction, and not its size. The other quantities are unchecked. No measured shift was compared for Ga.", "limits": "There is no silicon channel, gate metal or fixed charge, and the layer was put at the interface by hand. The potentials have no explicit long-range electrostatics. PET-MAD's energies favour large dipoles more than r²SCAN's do, so it probably exaggerates differences between layers. The slab's free faces can set its gap. The melt's height is fixed by an assumed volume for each oxide, which the added thickness mostly repeats.", "note": "This is one small glass. Its step scatters from glass to glass by 0.6 to 1.2 V, depending on the layer, so only the mean of many is a prediction. A state's shares are as the DFT code divides it among the atoms, and another division would give other shares.", "zero_of_the_shifts": "The blank only adds HfO₂ to HfO₂, which should shift nothing, yet its vacuum step lies 0.26 ± 0.05 V from that of the stack with no layer, for an unknown cause. So the zero of these shifts is unsure by about that much, and those from the blank were mostly more negative than the measured ones.", "threshold_shift_of_all_cells_V": {"mean": 0.137, "standard_error": 0.067, "cells": 128, "mean_from_the_stack_with_no_layer": 0.402}, "r2SCAN": {"vacuum_step_hafnia_less_silica_eV": 0.448, "slab_gap_eV": 2.347, "highest_filled_state_shares": {"O": 0.97, "Si": 0.0, "Hf": 0.03, "Ga": 0.0}, "lowest_empty_state_shares": {"O": 0.56, "Si": 0.07, "Hf": 0.09, "Ga": 0.27}, "threshold_shift_V": -1.787, "largest_force_left_eV_per_angstrom": 0.073, "dopants": {"Ga": {"effective_coordination_number": 3.84, "oxygen_bond_angstrom": 1.862, "share_of_its_oxygens_on_Si": 0.48, "share_of_its_oxygens_on_Hf": 0.67}}, "Si_O_Si_bridges": 39, "oxygens_on_one_Si": 18, "O_O_bonds": 0}, "structure_from_the_learned_potentials": {"cell_angstrom": [10.5, 10.5, 29.0], "elements": "O Si O O O O Si O O O Si O O O Si O O Si O Si O Si O O O Si O Si Si O Si Si O O O O Si O O O O O Si O O O O O Si Si Si Si O O O O O O O O Si O O Si Si Si O O Si O Si O Hf O O O Hf Hf Hf O O O Hf Hf O O O Hf Hf O O Hf O O O O Hf O O Hf Hf Hf O O O O O O Hf O Hf O O O O O Hf O Hf Hf O Hf O Hf O O O O O O Hf O Hf O O O O O Hf Hf O O O O O Ga O Ga O O Ga O Ga O O Ga O Ga Ga O Ga O O O", "tags": "10101111011001011011101010001011110111000010000100101010010000010110110022222221112212211212111112211222112221112121212121212121221122121211121111111111111111111111", "positions_angstrom": [[7.015, 2.686, 13.568], [9.276, 6.598, 8.931], [1.363, 9.977, 10.442], [2.996, 5.014, 5.214], [7.683, 2.746, 11.013], [10.234, 6.732, 12.133], [1.283, 6.25, 12.128], [8.362, 10.292, 13.552], [1.563, 6.036, 6.945], [8.485, 6.299, 10.326], [9.302, 0.564, 12.506], [9.256, 2.443, 7.498], [2.486, 1.594, 8.938], [7.66, 7.768, 13.186], [8.118, 1.306, 7.387], [8.854, 0.439, 10.974], [4.998, 2.973, 11.552], [5.619, 5.34, 8.485], [3.324, 0.436, 11.433], [2.655, 0.272, 9.888], [8.429, 4.762, 12.722], [3.418, 9.474, 7.468], [1.16, 2.286, 17.519], [8.483, 7.932, 8.412], [5.72, 6.741, 17.459], [4.455, 5.193, 5.917], [5.246, 6.572, 5.554], [1.819, 4.564, 6.281], [6.034, 2.038, 14.673], [4.248, 5.209, 7.574], [0.304, 3.432, 16.725], [0.968, 4.182, 10.249], [2.152, 7.506, 12.723], [1.653, 5.658, 10.629], [0.328, 7.123, 8.877], [3.588, 4.828, 12.378], [8.35, 8.769, 14.214], [1.85, 3.178, 11.173], [0.644, 3.569, 8.785], [4.739, 2.2, 7.631], [10.146, 8.079, 6.503], [4.772, 8.794, 6.892], [9.21, 5.597, 11.574], [6.522, 4.073, 7.966], [7.016, 1.912, 6.353], [3.622, 9.763, 9.07], [6.17, 6.789, 8.012], [6.254, 0.451, 11.071], [5.922, 2.996, 6.875], [5.887, 7.631, 6.639], [7.479, 1.22, 10.404], [8.675, 8.676, 6.987], [0.355, 0.342, 13.025], [8.685, 10.321, 7.036], [10.005, 4.338, 10.911], [0.257, 4.085, 6.178], [2.465, 3.141, 6.802], [1.284, 4.961, 13.142], [2.119, 8.528, 7.321], [7.323, 1.287, 8.802], [10.026, 3.853, 7.632], [3.101, 0.407, 6.735], [5.366, 3.873, 5.615], [4.993, 4.58, 11.543], [0.922, 7.451, 7.384], [8.075, 3.203, 12.512], [6.004, 5.469, 12.39], [9.201, 5.213, 8.032], [2.348, 3.818, 12.611], [5.149, 5.154, 10.019], [3.167, 1.871, 7.483], [7.318, 8.254, 6.149], [9.709, 2.432, 22.257], [8.354, 9.436, 23.717], [3.104, 5.932, 23.727], [8.354, 5.932, 23.719], [9.722, 5.931, 22.25], [7.053, 4.18, 23.356], [9.722, 9.433, 22.248], [10.13, 2.338, 20.025], [5.093, 3.204, 15.201], [1.287, 9.75, 17.403], [1.807, 7.682, 23.357], [7.059, 7.683, 23.348], [9.642, 3.97, 17.837], [8.296, 0.696, 21.767], [5.904, 2.434, 23.785], [5.552, 0.87, 19.687], [9.151, 7.724, 19.284], [3.046, 4.175, 21.776], [9.939, 9.473, 20.049], [1.799, 0.684, 23.364], [6.687, 10.346, 18.505], [4.248, 1.116, 18.136], [0.729, 7.015, 18.16], [2.238, 2.582, 13.641], [3.189, 9.724, 18.106], [0.652, 2.432, 23.786], [5.575, 4.18, 21.972], [5.31, 4.807, 16.353], [2.339, 6.007, 17.481], [4.47, 5.933, 22.254], [0.326, 4.18, 21.974], [5.914, 5.938, 23.777], [8.924, 7.031, 17.235], [6.688, 5.925, 15.209], [3.058, 7.684, 21.773], [5.574, 0.686, 21.972], [4.458, 2.434, 22.263], [4.59, 9.489, 19.924], [0.064, 0.472, 18.808], [3.408, 7.664, 18.373], [5.915, 9.431, 23.778], [1.203, 4.705, 16.406], [5.585, 7.684, 21.96], [5.209, 0.821, 13.841], [7.052, 0.685, 23.356], [4.375, 2.618, 20.141], [4.469, 9.434, 22.256], [1.862, 9.602, 12.385], [3.095, 2.435, 23.745], [7.735, 10.476, 16.966], [8.296, 4.173, 21.768], [0.07, 4.238, 19.705], [0.662, 5.936, 23.781], [1.863, 7.452, 15.813], [3.103, 9.435, 23.728], [4.073, 4.148, 17.887], [0.326, 0.687, 21.973], [3.045, 0.696, 21.778], [5.305, 7.511, 19.301], [9.836, 8.46, 14.734], [1.801, 4.18, 23.363], [8.346, 2.434, 23.736], [9.622, 5.928, 20.119], [0.336, 7.683, 21.964], [9.414, 2.218, 12.842], [8.309, 7.685, 21.763], [2.864, 2.528, 18.696], [0.162, 8.187, 16.589], [5.044, 5.712, 20.062], [0.662, 9.43, 23.78], [2.03, 0.724, 19.283], [8.909, 1.43, 17.759], [6.746, 4.231, 17.753], [0.527, 2.145, 13.978], [2.838, 9.888, 13.969], [7.264, 7.097, 16.559], [4.754, 7.948, 14.018], [6.812, 2.551, 19.58], [4.474, 9.759, 14.721], [4.282, 9.59, 16.471], [4.918, 1.232, 11.971], [9.374, 9.471, 17.636], [7.247, 7.866, 19.274], [5.537, 4.05, 19.376], [1.878, 4.461, 19.066], [6.222, 6.749, 13.616], [3.154, 7.163, 14.582], [7.382, 8.856, 15.593], [8.028, 2.982, 18.228], [6.852, 1.336, 15.836], [3.676, 5.779, 15.701], [10.165, 2.704, 15.419]]}, "structure_after_r2SCAN": {"cell_angstrom": [10.5, 10.5, 29.0], "elements": "O Si O O O O Si O O O Si O O O Si O O Si O Si O Si O O O Si O Si Si O Si Si O O O O Si O O O O O Si O O O O O Si Si Si Si O O O O O O O O Si O O Si Si Si O O Si O Si O Hf O O O Hf Hf Hf O O O Hf Hf O O O Hf Hf O O Hf O O O O Hf O O Hf Hf Hf O O O O O O Hf O Hf O O O O O Hf O Hf Hf O Hf O Hf O O O O O O Hf O Hf O O O O O Hf Hf O O O O O Ga O Ga O O Ga O Ga O O Ga O Ga Ga O Ga O O O", "tags": "10101111011001011011101010001011110111000010000100101010010000010110110022222221112212211212111112211222112221112121212121212121221122121211121111111111111111111111", "positions_angstrom": [[7.097, 2.682, 13.464], [9.276, 6.598, 8.931], [1.395, 9.981, 10.465], [2.996, 5.014, 5.214], [7.779, 2.8, 10.956], [10.348, 6.782, 12.058], [1.39, 6.272, 12.057], [8.475, 10.292, 13.438], [1.563, 6.036, 6.945], [8.504, 6.326, 10.335], [9.416, 0.614, 12.438], [9.256, 2.443, 7.498], [2.486, 1.594, 8.938], [7.857, 7.743, 13.097], [8.118, 1.306, 7.387], [8.966, 0.509, 10.902], [5.05, 2.975, 11.454], [5.619, 5.34, 8.485], [3.39, 0.443, 11.411], [2.673, 0.281, 9.9], [8.535, 4.794, 12.722], [3.418, 9.474, 7.468], [1.368, 2.31, 17.376], [8.483, 7.932, 8.412], [5.912, 6.749, 17.351], [4.455, 5.193, 5.917], [5.246, 6.572, 5.554], [1.819, 4.564, 6.281], [6.178, 2.025, 14.617], [4.248, 5.209, 7.574], [0.493, 3.477, 16.633], [1.016, 4.193, 10.234], [2.295, 7.51, 12.616], [1.748, 5.653, 10.562], [0.328, 7.123, 8.877], [3.665, 4.818, 12.367], [8.527, 8.778, 14.118], [1.878, 3.181, 11.166], [0.644, 3.569, 8.785], [4.739, 2.2, 7.631], [10.146, 8.079, 6.503], [4.772, 8.794, 6.892], [9.28, 5.657, 11.574], [6.522, 4.073, 7.966], [7.016, 1.912, 6.353], [3.622, 9.763, 9.07], [6.17, 6.789, 8.012], [6.358, 0.48, 11.096], [5.922, 2.996, 6.875], [5.887, 7.631, 6.639], [7.555, 1.259, 10.398], [8.675, 8.676, 6.987], [0.463, 0.387, 12.982], [8.685, 10.321, 7.036], [10.059, 4.406, 10.876], [0.257, 4.085, 6.178], [2.465, 3.141, 6.802], [1.353, 4.995, 13.082], [2.119, 8.528, 7.321], [7.323, 1.287, 8.802], [10.026, 3.853, 7.632], [3.101, 0.407, 6.735], [5.366, 3.873, 5.615], [5.059, 4.58, 11.528], [0.922, 7.451, 7.384], [8.182, 3.24, 12.463], [6.089, 5.444, 12.37], [9.201, 5.213, 8.032], [2.407, 3.832, 12.595], [5.164, 5.191, 10.013], [3.167, 1.871, 7.483], [7.318, 8.254, 6.149], [9.896, 2.454, 22.123], [8.541, 9.458, 23.584], [3.29, 5.954, 23.593], [8.541, 5.954, 23.585], [9.909, 5.953, 22.116], [7.239, 4.201, 23.222], [9.909, 9.455, 22.114], [10.315, 2.354, 19.885], [5.265, 3.193, 15.174], [1.505, 9.775, 17.262], [1.994, 7.704, 23.223], [7.246, 7.704, 23.214], [9.849, 3.998, 17.75], [8.482, 0.718, 21.633], [6.091, 2.456, 23.651], [5.751, 0.886, 19.58], [9.379, 7.738, 19.163], [3.233, 4.196, 21.642], [10.149, 9.495, 19.922], [1.986, 0.706, 23.23], [6.912, 10.379, 18.413], [4.453, 1.126, 18.008], [0.943, 7.065, 18.048], [2.34, 2.605, 13.628], [3.388, 9.731, 18.005], [0.838, 2.454, 23.653], [5.762, 4.202, 21.838], [5.536, 4.815, 16.298], [2.542, 6.01, 17.396], [4.656, 5.954, 22.121], [0.513, 4.202, 21.84], [6.101, 5.959, 23.643], [9.159, 7.042, 17.091], [6.903, 5.928, 15.125], [3.245, 7.706, 21.639], [5.76, 0.708, 21.838], [4.644, 2.456, 22.13], [4.802, 9.51, 19.799], [0.274, 0.497, 18.704], [3.618, 7.676, 18.266], [6.102, 9.453, 23.644], [1.399, 4.738, 16.283], [5.771, 7.706, 21.827], [5.309, 0.839, 13.793], [7.239, 0.707, 23.222], [4.571, 2.64, 20.005], [4.656, 9.456, 22.122], [1.946, 9.585, 12.395], [3.282, 2.457, 23.611], [7.958, 10.481, 16.881], [8.483, 4.195, 21.634], [0.285, 4.262, 19.621], [0.849, 5.958, 23.647], [2.049, 7.449, 15.666], [3.29, 9.457, 23.595], [4.28, 4.184, 17.793], [0.512, 0.708, 21.839], [3.231, 0.718, 21.644], [5.519, 7.541, 19.2], [10.047, 8.538, 14.582], [1.988, 4.201, 23.229], [8.533, 2.456, 23.602], [9.826, 5.943, 19.983], [0.523, 7.705, 21.83], [9.515, 2.257, 12.794], [8.496, 7.706, 21.629], [3.082, 2.542, 18.55], [0.376, 8.207, 16.464], [5.248, 5.74, 19.934], [0.848, 9.452, 23.646], [2.235, 0.751, 19.162], [9.111, 1.446, 17.645], [6.977, 4.252, 17.672], [0.639, 2.132, 13.954], [2.976, 9.894, 13.928], [7.475, 7.099, 16.493], [4.931, 7.954, 13.908], [7.021, 2.558, 19.486], [4.638, 9.748, 14.644], [4.502, 9.56, 16.386], [4.986, 1.252, 11.948], [9.597, 9.484, 17.519], [7.466, 7.876, 19.082], [5.764, 4.066, 19.326], [2.068, 4.484, 18.93], [6.406, 6.752, 13.554], [3.374, 7.131, 14.503], [7.577, 8.849, 15.495], [8.252, 2.996, 18.157], [7.058, 1.298, 15.712], [3.892, 5.779, 15.624], [10.279, 2.764, 15.35]]}, "run_times": ["melt and quench of 2 cells with the learned potential PET-MAD, 64 runs (164 atoms): 2,658 to 6,344 s each on 4 vCPUs (AMD EPYC, Intel Xeon).", "r²SCAN relaxation, 128 runs (164 atoms): 89 to 1,094 s each on 16 vCPUs (AMD EPYC, Intel Xeon).", "HSE06 single point, 4 runs (164 atoms): 358 to 728 s each on 16 vCPUs (AMD EPYC, Intel Xeon)."]}